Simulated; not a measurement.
{"series": "Core levels after adsorption of SiI4 on hydroxylated amorphous oxides", "what_changes": "the oxide", "about": "These values are gathered from the members' own records, and the series may have further members that aren't given here. A pair of members is compared in the methods that have both. The methods disagree on it if two put it in opposite orders, each by more than any stated margin, and it's otherwise too close to tell if one is within that margin. Signs are counted likewise. A percentage is null where the mean size is within the margin. Agreement between methods doesn't show that they're right.", "quantities": [{"quantity": "Si 2p3/2 binding energy from the clean face's vacuum level, in eV", "methods_and_checks": ["Plane-wave PAW DFT in VASP 6.6.1, as the difference of total energies with and without a core hole, corrected on a surface for the hole's periodic images. Each functional takes the same structure, which r²SCAN+rVV10 in our DFT code relaxed, mostly from a learned potential's proposal. Each element's binding energies are tied to one measured line, so the functionals' agreement on their size shows little, and it's their changes between members that test them. The runs have a frozen core, and on our test molecules r²SCAN's 2p shifts of Al, Si, P and S were on average 6 to 7% larger than all-electron PySCF's, by up to 0.6 eV, and some metals' were off by as large a share or more. A small shift whose initial- and final-state parts nearly cancel can be off by a larger one. A member with unlike atoms of an element gives the sort that its note names. Unless the quantity names an element, that atom can be of another element from one member to the next, as the one that binds comes first. Outside metals each face has its own zero, its vacuum level, so a change of binding energy between faces includes that of their potentials, and spectra wouldn't show it as it stands. Members can differ in their site and coverage, and their own records have the known errors."], "members": [{"member": "amorphous Al₂O₃ with 7.2 OH per nm²", "note": "2p3/2 of Si in SiI4, bonded to 4 I, and to O of the surface; its sort is unchecked against measurements", "r²SCAN": 107.1, "HSE06": 107.25, "PBEsol": 106.96}, {"member": "amorphous SiO₂ with 4.1 OH per nm²", "note": "2p3/2 of Si in SiI4 (which has no bond to the surface), bonded to 4 I; its sort is unchecked against measurements", "r²SCAN": 108.09, "HSE06": 108.2, "PBEsol": 107.96}, {"member": "amorphous HfO₂ with 6.7 OH per nm²", "note": "2p3/2 of Si in SiI4, bonded to 4 I, and to 2 O of the surface; its sort is unchecked against measurements", "r²SCAN": 107.01, "HSE06": 107.2, "PBEsol": 106.86}], "agreement": {"margin": 0.1, "all methods": {"on_each_member's_sign": {"agree": 3, "disagree": 0}, "on_each_pair's_order": {"agree": 2, "disagree": 0, "too_close_to_tell": 1}}, "HSE06 against r²SCAN": {"on_each_member's_sign": {"agree": 3, "disagree": 0}, "on_each_pair's_order": {"agree": 2, "disagree": 0, "too_close_to_tell": 1}, "mean_difference": 0.15, "mean_absolute_difference_as_percent_of_the_mean_size": 0.1, "mean_absolute_difference_in_changes_between_members_as_percent_of_their_mean_size": 7.4}, "PBEsol against r²SCAN": {"on_each_member's_sign": {"agree": 3, "disagree": 0}, "on_each_pair's_order": {"agree": 2, "disagree": 0, "too_close_to_tell": 1}, "mean_difference": -0.14, "mean_absolute_difference_as_percent_of_the_mean_size": 0.1, "mean_absolute_difference_in_changes_between_members_as_percent_of_their_mean_size": 1.9}}}, {"quantity": "shift from free SiI4's Si bonded to 4 I, in eV", "methods_and_checks": ["Plane-wave PAW DFT in VASP 6.6.1, as the difference of total energies with and without a core hole, corrected on a surface for the hole's periodic images. Each functional takes the same structure, which r²SCAN+rVV10 in our DFT code relaxed, mostly from a learned potential's proposal. Each element's binding energies are tied to one measured line, so the functionals' agreement on their size shows little, and it's their changes between members that test them. The runs have a frozen core, and on our test molecules r²SCAN's 2p shifts of Al, Si, P and S were on average 6 to 7% larger than all-electron PySCF's, by up to 0.6 eV, and some metals' were off by as large a share or more. A small shift whose initial- and final-state parts nearly cancel can be off by a larger one. A member with unlike atoms of an element gives the sort that its note names. Unless the quantity names an element, that atom can be of another element from one member to the next, as the one that binds comes first. Outside metals each face has its own zero, its vacuum level, so a change of binding energy between faces includes that of their potentials, and spectra wouldn't show it as it stands. Members can differ in their site and coverage, and their own records have the known errors."], "members": [{"member": "amorphous Al₂O₃ with 7.2 OH per nm²", "note": "2p3/2 of Si in SiI4, bonded to 4 I, and to O of the surface; counted from free SiI4's Si bonded to 4 I; its sort is unchecked against measurements", "r²SCAN": -1.69, "HSE06": -1.65, "PBEsol": -1.75}, {"member": "amorphous SiO₂ with 4.1 OH per nm²", "note": "2p3/2 of Si in SiI4 (which has no bond to the surface), bonded to 4 I; counted from free SiI4's Si bonded to 4 I; its sort is unchecked against measurements", "r²SCAN": -0.7, "HSE06": -0.7, "PBEsol": -0.75}, {"member": "amorphous HfO₂ with 6.7 OH per nm²", "note": "2p3/2 of Si in SiI4, bonded to 4 I, and to 2 O of the surface; counted from free SiI4's Si bonded to 4 I; its sort is unchecked against measurements", "r²SCAN": -1.78, "HSE06": -1.7, "PBEsol": -1.85}], "agreement": {"margin": 0.1, "all methods": {"on_each_member's_sign": {"agree": 3, "disagree": 0}, "on_each_pair's_order": {"agree": 2, "disagree": 0, "too_close_to_tell": 1}}, "HSE06 against r²SCAN": {"on_each_member's_sign": {"agree": 3, "disagree": 0}, "on_each_pair's_order": {"agree": 2, "disagree": 0, "too_close_to_tell": 1}, "mean_difference": 0.04, "mean_absolute_difference_as_percent_of_the_mean_size": 2.9, "mean_absolute_difference_in_changes_between_members_as_percent_of_their_mean_size": 7.4}, "PBEsol against r²SCAN": {"on_each_member's_sign": {"agree": 3, "disagree": 0}, "on_each_pair's_order": {"agree": 2, "disagree": 0, "too_close_to_tell": 1}, "mean_difference": -0.06, "mean_absolute_difference_as_percent_of_the_mean_size": 4.3, "mean_absolute_difference_in_changes_between_members_as_percent_of_their_mean_size": 1.9}}}, {"quantity": "I 3d5/2 binding energy from the clean face's vacuum level, in eV", "methods_and_checks": ["Plane-wave PAW DFT in VASP 6.6.1, as the difference of total energies with and without a core hole, corrected on a surface for the hole's periodic images. Each functional takes the same structure, which r²SCAN+rVV10 in our DFT code relaxed, mostly from a learned potential's proposal. Each element's binding energies are tied to one measured line, so the functionals' agreement on their size shows little, and it's their changes between members that test them. The runs have a frozen core, and on our test molecules r²SCAN's 2p shifts of Al, Si, P and S were on average 6 to 7% larger than all-electron PySCF's, by up to 0.6 eV, and some metals' were off by as large a share or more. A small shift whose initial- and final-state parts nearly cancel can be off by a larger one. A member with unlike atoms of an element gives the sort that its note names. Unless the quantity names an element, that atom can be of another element from one member to the next, as the one that binds comes first. Outside metals each face has its own zero, its vacuum level, so a change of binding energy between faces includes that of their potentials, and spectra wouldn't show it as it stands. Members can differ in their site and coverage, and their own records have the known errors."], "members": [{"member": "amorphous Al₂O₃ with 7.2 OH per nm²", "note": "3d5/2 of I in SiI4, bonded to Si; the mean of 1 at 623.48 and 3 at 624.42 in r²SCAN; its sort is unchecked against measurements", "r²SCAN": 624.18, "HSE06": 624.18, "PBEsol": 624.18}, {"member": "amorphous SiO₂ with 4.1 OH per nm²", "note": "3d5/2 of I in SiI4 (which has no bond to the surface), bonded to Si; its sort is unchecked against measurements", "r²SCAN": 625.85, "HSE06": 625.86, "PBEsol": 625.81}, {"member": "amorphous HfO₂ with 6.7 OH per nm²", "note": "3d5/2 of I in SiI4, bonded to Si, and to Hf of the surface; its sort is unchecked against measurements", "r²SCAN": 623.33, "HSE06": 623.36, "PBEsol": 623.39}], "agreement": {"margin": 0.1, "all methods": {"on_each_member's_sign": {"agree": 3, "disagree": 0}, "on_each_pair's_order": {"agree": 3, "disagree": 0}}, "HSE06 against r²SCAN": {"on_each_member's_sign": {"agree": 3, "disagree": 0}, "on_each_pair's_order": {"agree": 3, "disagree": 0}, "mean_difference": 0.0133, "mean_absolute_difference_as_percent_of_the_mean_size": 0.0, "mean_absolute_difference_in_changes_between_members_as_percent_of_their_mean_size": 1.2}, "PBEsol against r²SCAN": {"on_each_member's_sign": {"agree": 3, "disagree": 0}, "on_each_pair's_order": {"agree": 3, "disagree": 0}, "mean_difference": 0.00667, "mean_absolute_difference_as_percent_of_the_mean_size": 0.0, "mean_absolute_difference_in_changes_between_members_as_percent_of_their_mean_size": 4.0}}}, {"quantity": "shift from free SiI4's I bonded to Si, in eV", "methods_and_checks": ["Plane-wave PAW DFT in VASP 6.6.1, as the difference of total energies with and without a core hole, corrected on a surface for the hole's periodic images. Each functional takes the same structure, which r²SCAN+rVV10 in our DFT code relaxed, mostly from a learned potential's proposal. Each element's binding energies are tied to one measured line, so the functionals' agreement on their size shows little, and it's their changes between members that test them. The runs have a frozen core, and on our test molecules r²SCAN's 2p shifts of Al, Si, P and S were on average 6 to 7% larger than all-electron PySCF's, by up to 0.6 eV, and some metals' were off by as large a share or more. A small shift whose initial- and final-state parts nearly cancel can be off by a larger one. A member with unlike atoms of an element gives the sort that its note names. Unless the quantity names an element, that atom can be of another element from one member to the next, as the one that binds comes first. Outside metals each face has its own zero, its vacuum level, so a change of binding energy between faces includes that of their potentials, and spectra wouldn't show it as it stands. Members can differ in their site and coverage, and their own records have the known errors."], "members": [{"member": "amorphous Al₂O₃ with 7.2 OH per nm²", "note": "3d5/2 of I in SiI4, bonded to Si; the mean of 1 at -3.03 and 3 at -2.10 in r²SCAN; counted from free SiI4's I bonded to Si; its sort is unchecked against measurements", "r²SCAN": -2.33, "HSE06": -2.35, "PBEsol": -2.33}, {"member": "amorphous SiO₂ with 4.1 OH per nm²", "note": "3d5/2 of I in SiI4 (which has no bond to the surface), bonded to Si; counted from free SiI4's I bonded to Si; its sort is unchecked against measurements", "r²SCAN": -0.66, "HSE06": -0.67, "PBEsol": -0.7}, {"member": "amorphous HfO₂ with 6.7 OH per nm²", "note": "3d5/2 of I in SiI4, bonded to Si, and to Hf of the surface; counted from free SiI4's I bonded to Si; its sort is unchecked against measurements", "r²SCAN": -3.18, "HSE06": -3.18, "PBEsol": -3.12}], "agreement": {"margin": 0.1, "all methods": {"on_each_member's_sign": {"agree": 3, "disagree": 0}, "on_each_pair's_order": {"agree": 3, "disagree": 0}}, "HSE06 against r²SCAN": {"on_each_member's_sign": {"agree": 3, "disagree": 0}, "on_each_pair's_order": {"agree": 3, "disagree": 0}, "mean_difference": -0.01, "mean_absolute_difference_as_percent_of_the_mean_size": 0.5, "mean_absolute_difference_in_changes_between_members_as_percent_of_their_mean_size": 0.8}, "PBEsol against r²SCAN": {"on_each_member's_sign": {"agree": 3, "disagree": 0}, "on_each_pair's_order": {"agree": 3, "disagree": 0}, "mean_difference": 0.00667, "mean_absolute_difference_as_percent_of_the_mean_size": 1.6, "mean_absolute_difference_in_changes_between_members_as_percent_of_their_mean_size": 4.0}}}, {"quantity": "shift from the substrate's own line, of a surface atom that the species has changed, in eV", "methods_and_checks": ["Plane-wave PAW DFT in VASP 6.6.1, as the difference of total energies with and without a core hole, corrected on a surface for the hole's periodic images. Each functional takes the same structure, which r²SCAN+rVV10 in our DFT code relaxed, mostly from a learned potential's proposal. Each element's binding energies are tied to one measured line, so the functionals' agreement on their size shows little, and it's their changes between members that test them. The runs have a frozen core, and on our test molecules r²SCAN's 2p shifts of Al, Si, P and S were on average 6 to 7% larger than all-electron PySCF's, by up to 0.6 eV, and some metals' were off by as large a share or more. A small shift whose initial- and final-state parts nearly cancel can be off by a larger one. A member with unlike atoms of an element gives the sort that its note names. Unless the quantity names an element, that atom can be of another element from one member to the next, as the one that binds comes first. Outside metals each face has its own zero, its vacuum level, so a change of binding energy between faces includes that of their potentials, and spectra wouldn't show it as it stands. Members can differ in their site and coverage, and their own records have the known errors."], "members": [{"member": "amorphous Al₂O₃ with 7.2 OH per nm²", "note": "1s of surface O bonded to H and Al, and to Si of the species; its sort is unchecked against measurements", "r²SCAN": 1.21, "HSE06": 1.22, "PBEsol": 1.15}, {"member": "amorphous HfO₂ with 6.7 OH per nm²", "note": "4f7/2 of surface Hf bonded to 6 O, and to I of the species; its sort is unchecked against measurements", "r²SCAN": 0.4, "HSE06": 0.44, "PBEsol": 0.35}], "agreement": {"margin": 0.1, "all methods": {"on_each_member's_sign": {"agree": 2, "disagree": 0}, "on_each_pair's_order": {"agree": 1, "disagree": 0}}, "HSE06 against r²SCAN": {"on_each_member's_sign": {"agree": 2, "disagree": 0}, "on_each_pair's_order": {"agree": 1, "disagree": 0}, "mean_difference": 0.025, "mean_absolute_difference_as_percent_of_the_mean_size": 3.1, "mean_absolute_difference_in_changes_between_members_as_percent_of_their_mean_size": 3.7}, "PBEsol against r²SCAN": {"on_each_member's_sign": {"agree": 2, "disagree": 0}, "on_each_pair's_order": {"agree": 1, "disagree": 0}, "mean_difference": -0.055, "mean_absolute_difference_as_percent_of_the_mean_size": 6.8, "mean_absolute_difference_in_changes_between_members_as_percent_of_their_mean_size": 1.2}}}]}